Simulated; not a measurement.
{"material": "amorphous SiO₂/largely crystalline HfO₂ with an oxide layer of Li, at 10.9×10¹⁴ cations/cm²", "family": "thinner and thicker dipole layers between amorphous silica and largely crystalline hafnia", "design": {"dopant": "Li", "codopant": null, "share": 50, "cations": 12}, "added_cations_1e14_per_cm2": {"Li": 10.88}, "method": "Learned potentials made this structure. NEP89 quenched the two films, and PET-MAD relaxed them, and then, with every mass set to 25 u, melted the middle of the stack at 5000 K, held it at 3200 K for 4.5 ps, cooled it to 1400 K in 9 ps and then to 100 K, and relaxed it. r²SCAN at 500 eV (PAW, Γ point, dipole correction) then relaxed it for up to 12 steps, towards 0.12 eV/Å. Atoms tagged 0 stayed where the potentials put them, and those tagged 2 moved as one body. The undoped stacks' and crystalline oxides' values were calculated beforehand in the DFT code, with the same PAW files. A threshold shift is the vacuum step of a blank, which is the same stack with a layer of HfO₂, less this stack's. The blank's layer has as many cations as this one. What HSE06 adds to the blank is taken from a blank with eight. No cell was tested for whether bonds still join the silica to the hafnia.", "check_against_measurements": "At this dose the method failed its check. With La, Al and Y, mean shifts from the blank were 0.37 V off, where predicting no shift gives 0.29, though the three came out in the measured order. From the stack with no layer, which wasn't the check's zero, they were 0.20 V off. The measured values were interpolated or scaled from other doses, and the other elements and quantities are unchecked at this one. No measured shift was compared for Li.", "limits": "There is no silicon channel, gate metal or fixed charge, and the layer was put at the interface by hand. The potentials have no explicit long-range electrostatics. PET-MAD's energies favour large dipoles more than r²SCAN's do, so it probably exaggerates differences between layers. The slab's free faces can set its gap. The melt's height is fixed by an assumed volume for each oxide, which the added thickness mostly repeats.", "note": "This is one small glass. Its step scatters from glass to glass by 0.6 to 1.2 V, depending on the layer, so only the mean of many is a prediction. A state's shares are as the DFT code divides it among the atoms, and another division would give other shares.", "zero_of_the_shifts": "The blank only adds HfO₂ to HfO₂, which should shift nothing, yet its vacuum step lies 0.41 ± 0.05 V from that of the stack with no layer, for an unknown cause. So the zero of these shifts is unsure by about that much, and those from the blank were mostly more negative than the measured ones.", "threshold_shift_of_all_cells_V": {"mean": -1.073, "standard_error": 0.085, "cells": 125, "mean_from_the_stack_with_no_layer": -0.671}, "r2SCAN": {"vacuum_step_hafnia_less_silica_eV": -0.742, "slab_gap_eV": 3.53, "highest_filled_state_shares": {"Si": 0.0, "O": 0.94, "Hf": 0.06, "Li": 0.0}, "lowest_empty_state_shares": {"Si": 0.0, "O": 0.45, "Hf": 0.54, "Li": 0.01}, "threshold_shift_V": 0.1, "largest_force_left_eV_per_angstrom": 0.055, "dopants": {"Li": {"effective_coordination_number": 3.3, "oxygen_bond_angstrom": 1.983, "share_of_its_oxygens_on_Si": 0.56, "share_of_its_oxygens_on_Hf": 0.72}}, "Si_O_Si_bridges": 40, "oxygens_on_one_Si": 16, "O_O_bonds": 0}, "structure_from_the_learned_potentials": {"cell_angstrom": [10.5, 10.5, 28.0], "elements": "Si Si O O Si O Si O Si Si O O O O O O Si O O Si O O Si O O O O O Si O O O O Si O O Si Si O O Si O Si Si O O Si Si O O O O O O Si O O O O O O O Si O O Si O Si Si O O Si O O O O O O Hf O Hf O O O Hf O O O O O O O Hf O O Hf O O O Hf O Hf Hf Hf Hf O Hf O Hf Hf O Hf O O O O O Hf O O Hf Hf O O Hf Hf O O O O O O O O O Hf Hf O O O Hf O Hf Hf Li Li Li O Li Li O Li O O O Li O Li Li Li Li Li", "tags": "010100001110000111011110010011111110011000011100010101100011100111101110222111122111211111221222111121221221211221212112212121111211122211211112111111111111111111", "positions_angstrom": [[4.026, 0.804, 6.051], [8.799, 4.408, 10.226], [7.85, 9.579, 5.204], [8.141, 5.861, 9.852], [6.425, 9.243, 5.962], [7.815, 1.216, 8.418], [9.622, 6.257, 5.88], [5.628, 2.714, 8.698], [5.196, 8.097, 10.866], [2.674, 2.771, 10.279], [1.006, 3.47, 13.247], [0.784, 2.546, 5.36], [5.471, 4.987, 5.411], [0.204, 5.222, 5.179], [9.85, 6.064, 7.498], [6.135, 7.644, 9.606], [6.888, 2.043, 9.442], [1.627, 10.327, 9.728], [6.724, 6.075, 7.472], [6.766, 6.257, 9.084], [9.986, 4.211, 9.178], [3.836, 3.866, 10.214], [0.368, 3.128, 11.828], [9.876, 7.841, 5.533], [8.093, 5.905, 5.37], [2.905, 8.339, 16.434], [2.8, 4.302, 5.299], [1.184, 4.244, 7.372], [7.97, 5.598, 13.849], [6.297, 1.005, 10.549], [1.485, 3.728, 10.792], [2.378, 2.147, 8.847], [4.544, 1.67, 16.518], [4.816, 4.063, 8.932], [5.719, 5.165, 9.631], [3.598, 0.368, 7.584], [8.024, 10.09, 8.328], [3.447, 6.696, 12.758], [3.522, 8.015, 13.694], [4.524, 2.376, 5.894], [1.084, 0.961, 5.663], [5.212, 10.276, 5.578], [9.383, 9.387, 5.774], [7.159, 10.296, 11.219], [9.596, 4.126, 11.646], [2.87, 1.544, 11.308], [1.238, 4.073, 5.76], [2.177, 0.593, 8.373], [4.113, 4.438, 7.552], [8.629, 2.784, 17.361], [6.049, 7.687, 5.564], [7.228, 5.231, 12.536], [2.629, 0.649, 5.182], [8.1, 9.736, 9.962], [7.517, 1.116, 14.094], [6.734, 9.429, 7.564], [9.28, 9.691, 7.38], [1.032, 0.646, 7.25], [7.721, 3.216, 10.143], [0.38, 8.689, 14.954], [4.773, 6.759, 11.743], [10.432, 10.447, 5.081], [4.257, 4.004, 5.994], [3.846, 8.874, 10.644], [8.496, 7.168, 14.051], [1.564, 0.507, 11.262], [1.725, 10.069, 12.511], [0.467, 5.274, 8.392], [4.591, 1.479, 14.911], [1.405, 6.235, 9.222], [4.395, 10.465, 14.341], [6.55, 6.152, 5.877], [5.436, 9.619, 22.107], [7.902, 8.2, 20.764], [2.887, 9.743, 22.22], [6.083, 1.956, 14.339], [3.133, 4.328, 16.482], [10.475, 0.386, 20.117], [6.674, 6.3, 16.735], [10.41, 9.771, 22.263], [9.738, 1.196, 21.91], [2.009, 6.698, 12.017], [0.064, 7.88, 20.085], [0.395, 7.494, 17.266], [9.505, 4.534, 21.777], [3.706, 5.251, 13.467], [0.261, 1.541, 11.436], [7.238, 4.993, 15.235], [5.991, 4.434, 17.469], [10.454, 5.24, 19.82], [2.998, 6.4, 22.148], [7.926, 4.348, 20.593], [9.627, 1.525, 18.6], [0.502, 2.859, 22.056], [8.371, 6.226, 22.238], [6.658, 9.804, 20.537], [3.568, 2.901, 18.649], [3.353, 2.41, 14.401], [7.582, 6.262, 18.767], [2.46, 2.336, 17.008], [5.466, 1.144, 20.301], [3.67, 8.198, 18.355], [4.141, 8.083, 21.658], [1.831, 2.855, 20.531], [9.472, 3.567, 15.708], [2.654, 8.11, 20.244], [1.543, 9.806, 20.614], [9.48, 5.382, 16.857], [4.193, 0.896, 21.911], [0.985, 9.521, 16.725], [9.684, 10.353, 17.23], [9.563, 7.875, 21.815], [0.311, 6.286, 22.119], [5.174, 8.324, 19.867], [2.732, 4.648, 20.303], [0.893, 3.204, 15.874], [5.719, 1.587, 22.919], [4.146, 4.817, 18.264], [8.67, 2.155, 14.49], [8.589, 2.806, 22.619], [6.867, 6.175, 20.72], [2.346, 4.259, 14.578], [7.977, 0.716, 21.189], [9.501, 2.614, 20.225], [4.261, 4.784, 21.812], [10.078, 6.913, 15.376], [6.252, 9.047, 11.777], [5.472, 9.326, 17.148], [2.671, 6.387, 18.532], [3.418, 2.86, 21.981], [1.302, 5.989, 14.889], [1.89, 0.636, 16.046], [7.423, 10.311, 15.077], [5.49, 6.612, 22.094], [2.671, 0.992, 20.389], [1.625, 6.31, 20.55], [9.594, 6.569, 18.469], [7.509, 0.042, 18.722], [5.95, 4.139, 22.599], [5.251, 5.008, 20.062], [4.547, 8.726, 15.371], [6.064, 7.519, 15.139], [7.57, 9.656, 16.981], [6.779, 2.653, 21.679], [7.244, 8.49, 13.863], [4.975, 1.584, 18.473], [2.14, 7.882, 10.215], [1.033, 2.301, 18.492], [1.544, 8.487, 13.452], [0.386, 5.567, 12.838], [8.266, 7.781, 16.905], [7.632, 4.044, 18.558], [4.858, 6.714, 17.442], [9.503, 5.018, 14.197], [2.079, 9.631, 18.514], [6.238, 3.452, 15.875], [7.768, 0.447, 12.592], [1.916, 0.942, 14.144], [2.202, 5.458, 10.61], [5.549, 5.03, 12.024], [3.652, 9.702, 12.472], [2.094, 6.512, 16.652]]}, "structure_after_r2SCAN": {"cell_angstrom": [10.5, 10.5, 28.0], "elements": "Si Si O O Si O Si O Si Si O O O O O O Si O O Si O O Si O O O O O Si O O O O Si O O Si Si O O Si O Si Si O O Si Si O O O O O O Si O O O O O O O Si O O Si O Si Si O O Si O O O O O O Hf O Hf O O O Hf O O O O O O O Hf O O Hf O O O Hf O Hf Hf Hf Hf O Hf O Hf Hf O Hf O O O O O Hf O O Hf Hf O O Hf Hf O O O O O O O O O Hf Hf O O O Hf O Hf Hf Li Li Li O Li Li O Li O O O Li O Li Li Li Li Li", "tags": "010100001110000111011110010011111110011000011100010101100011100111101110222111122111211111221222111121221221211221212112212121111211122211211112111111111111111111", "positions_angstrom": [[4.026, 0.804, 6.051], [8.792, 4.385, 10.248], [7.85, 9.579, 5.204], [8.129, 5.843, 9.877], [6.425, 9.243, 5.962], [7.815, 1.216, 8.418], [9.622, 6.257, 5.88], [5.628, 2.714, 8.698], [5.151, 8.007, 10.848], [2.679, 2.724, 10.287], [1.027, 3.306, 13.22], [0.784, 2.546, 5.36], [5.471, 4.987, 5.411], [0.204, 5.222, 5.179], [9.85, 6.064, 7.498], [6.096, 7.606, 9.581], [6.878, 2.023, 9.449], [1.648, 10.29, 9.704], [6.724, 6.075, 7.472], [6.763, 6.229, 9.084], [9.978, 4.227, 9.185], [3.822, 3.844, 10.215], [0.36, 3.017, 11.804], [9.876, 7.841, 5.533], [8.093, 5.905, 5.37], [2.929, 7.983, 16.433], [2.8, 4.302, 5.299], [1.184, 4.244, 7.372], [7.975, 5.329, 13.841], [6.3, 0.964, 10.546], [1.468, 3.654, 10.78], [2.389, 2.138, 8.842], [4.565, 1.355, 16.48], [4.804, 4.049, 8.935], [5.718, 5.136, 9.631], [3.598, 0.368, 7.584], [8.024, 10.09, 8.328], [3.448, 6.517, 12.751], [3.496, 7.823, 13.696], [4.524, 2.376, 5.894], [1.084, 0.961, 5.663], [5.212, 10.276, 5.578], [9.383, 9.387, 5.774], [7.13, 10.214, 11.19], [9.609, 4.039, 11.643], [2.876, 1.484, 11.299], [1.238, 4.073, 5.76], [2.177, 0.593, 8.373], [4.113, 4.438, 7.552], [8.691, 2.454, 17.338], [6.049, 7.687, 5.564], [7.246, 5.005, 12.507], [2.629, 0.649, 5.182], [8.092, 9.686, 9.941], [7.552, 0.861, 14.091], [6.734, 9.429, 7.564], [9.28, 9.691, 7.38], [1.032, 0.646, 7.25], [7.722, 3.189, 10.139], [0.414, 8.367, 14.923], [4.774, 6.655, 11.734], [10.432, 10.447, 5.081], [4.257, 4.004, 5.994], [3.784, 8.752, 10.639], [8.495, 6.894, 14.066], [1.586, 0.43, 11.249], [1.738, 9.967, 12.487], [0.467, 5.274, 8.392], [4.628, 1.204, 14.872], [1.42, 6.217, 9.221], [4.449, 10.198, 14.3], [6.55, 6.152, 5.877], [5.442, 9.223, 22.092], [7.908, 7.804, 20.75], [2.892, 9.346, 22.206], [6.125, 1.704, 14.336], [3.158, 3.998, 16.462], [10.511, 0.03, 20.104], [6.661, 5.984, 16.729], [10.415, 9.374, 22.249], [9.744, 0.8, 21.896], [2.005, 6.536, 12.021], [0.072, 7.498, 20.076], [0.379, 7.19, 17.253], [9.511, 4.137, 21.763], [3.726, 5.054, 13.423], [0.263, 1.438, 11.392], [7.229, 4.72, 15.207], [6.007, 4.093, 17.434], [10.444, 4.866, 19.801], [3.003, 6.004, 22.133], [7.932, 3.952, 20.579], [9.653, 1.174, 18.583], [0.507, 2.463, 22.042], [8.377, 5.829, 22.224], [6.663, 9.408, 20.523], [3.593, 2.526, 18.628], [3.389, 2.128, 14.352], [7.602, 5.87, 18.748], [2.484, 1.998, 16.981], [5.472, 0.748, 20.287], [3.671, 7.821, 18.353], [4.147, 7.686, 21.644], [1.837, 2.459, 20.517], [9.547, 3.267, 15.703], [2.66, 7.713, 20.23], [1.548, 9.41, 20.599], [9.546, 5.047, 16.851], [4.199, 0.5, 21.896], [1.011, 9.179, 16.706], [9.705, 10.011, 17.203], [9.569, 7.479, 21.801], [0.317, 5.889, 22.105], [5.191, 7.926, 19.858], [2.737, 4.251, 20.289], [0.953, 2.859, 15.819], [5.724, 1.19, 22.904], [4.169, 4.444, 18.243], [8.719, 1.879, 14.489], [8.594, 2.409, 22.605], [6.873, 5.778, 20.706], [2.417, 3.993, 14.553], [7.982, 0.319, 21.175], [9.494, 2.228, 20.214], [4.266, 4.387, 21.798], [10.089, 6.613, 15.372], [6.194, 8.982, 11.731], [5.49, 9.017, 17.149], [2.667, 6.003, 18.519], [3.423, 2.464, 21.967], [1.319, 5.669, 14.894], [1.944, 0.288, 16.026], [7.456, 10.036, 15.046], [5.495, 6.216, 22.08], [2.677, 0.595, 20.375], [1.63, 5.914, 20.535], [9.601, 6.218, 18.461], [7.53, -0.333, 18.71], [5.955, 3.742, 22.584], [5.264, 4.603, 20.049], [4.546, 8.474, 15.378], [6.036, 7.238, 15.142], [7.601, 9.334, 16.956], [6.784, 2.257, 21.665], [7.238, 8.212, 13.876], [4.974, 1.173, 18.442], [2.114, 7.79, 10.185], [1.057, 1.947, 18.477], [1.506, 8.293, 13.357], [0.454, 5.354, 12.903], [8.257, 7.446, 16.914], [7.643, 3.687, 18.523], [4.866, 6.359, 17.468], [9.498, 4.735, 14.206], [2.074, 9.252, 18.506], [6.299, 3.142, 15.85], [7.793, 0.284, 12.563], [1.92, 0.673, 14.145], [2.192, 5.37, 10.589], [5.559, 4.915, 11.974], [3.646, 9.518, 12.508], [2.096, 6.159, 16.66]]}, "run_times": ["melt and quench of 2 cells with the learned potential PET-MAD, 64 runs (162 atoms): 2,382 to 5,534 s each on 4 vCPUs (AMD EPYC, Intel Xeon).", "r²SCAN relaxation, 125 runs (162 atoms): 84 to 815 s each on 16 vCPUs (AMD EPYC, Intel Xeon).", "HSE06 single point, 4 runs (162 atoms): 413 to 590 s each on 16 vCPUs (AMD EPYC)."]}